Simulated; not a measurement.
{"formula": "ScPtAu2", "space_group": "I-4m2", "property": "orbital make-up of the electronic states", "method": {"name": "r²SCAN, with Löwdin's projections of the states", "program": "our DFT code", "known_error": "In our tests on 61 crystals, our DFT code and VASP agreed within 0.05 eV on a centre and 1 point on a share nine times in ten, but another choice of orbitals often changes a share by 10 to 60% of itself, and typically moves a centre by 0.1 eV, or by 0.3 for an early metal's d and 0.7 for a metal's p."}, "notes": ["Our DFT code projects the states on free atoms' orbitals, made orthogonal by Löwdin's method, and our own script averages over energy, so counts and shares are approximate.", "A shell's centre is the mean energy of the middle 80% of its filled states, over all its element's atoms, and its marks are the means around their 10% and 90% points. Its count includes its share of the bonds, so a formally empty shell has one too.", "Energies are from the Fermi level, and states are counted down to −12 eV, or −17 for Sc 3d. A shell may have gaps between its marks, so its centre is a mean and needn't be a level. Weight in a distant band can pull a mark far out, and the centre too.", "Densities of states are of both spins, and are converged to about 5%, except beside narrow peaks and in dips. Those at the Fermi level are averaged over about 0.1 eV, so beside a steep edge they take in its tail.", "The d shell of Sc is wide enough to take in part of the neighbours' states, so its weight in the filled states and at the Fermi level can be too high.", "These states are calculated without spin–orbit coupling, which would split Au 5d and Pt 5d."], "caution": "Some of these results are doubtful; see the notes after them.", "structure": {"cell": {"a": 4.035, "c": 8.366}, "sites": [["Sc", "2a", 0, 0, 0], ["Pt", "2c", 0, 0.5, 0.25], ["Au", "2b", 0, 0, 0.5], ["Au", "2d", 0, 0.5, 0.75]], "relaxed_in": "r²SCAN", "starting_structure": "a calculated one from the Alexandria database"}, "values": {"filled_shells": {"Sc 3d": {"electrons_per_atom": 1.9, "centre_eV": -3.13, "lower_mark_eV": -6.6, "upper_mark_eV": -0.4}, "Pt 5d": {"electrons_per_atom": 9.1, "centre_eV": -3.24, "lower_mark_eV": -5.9, "upper_mark_eV": -1.9}, "Au 5d": {"electrons_per_atom": 9.6, "centre_eV": -5.18, "lower_mark_eV": -6.6, "upper_mark_eV": -2.9}}, "states_at_the_fermi_level_per_eV_per_atom": 0.29, "mean_states_per_eV_per_atom_in_ranges_from_the_fermi_level": {"−1.5 to 0 eV": 0.31, "−0.3 to 0 eV": 0.29, "0 to 0.3 eV": 0.29, "0 to 1.5 eV": 0.51}, "shares_at_the_fermi_level_percent": {"Sc 3d": 40, "Pt 5d": 10, "Au 5d": 8, "the rest": 42}, "states_at_the_fermi_level_per_eV_per_atom_of_its_element": {"Sc 3d": 0.46, "Pt 5d": 0.11, "Au 5d": 0.046}}, "ground_state": {"method": "r²SCAN", "program": "our DFT code", "energy_above_hull_meV_per_atom": 41, "magnetic_order": "none"}, "notes_on_the_results": {"notes": ["Within 1.5 eV of the Fermi level the density of states, per eV and atom and averaged over about 0.1 eV, is highest (0.67) at +1.10 eV. Within 1.5 eV of the Fermi level it is lowest (0.27) at −0.65 eV.", "The rest of the states lies in shells that aren't named, such as most elements' outer s, or in no orbital, as between the atoms. At the Fermi level it is so large that the named shells are a poor description. Most metals' empty p shells aren't projected on, so their neighbours' counts and shares take in part of that weight."]}, "run_times": {"this_property": ["Our DFT code, r²SCAN single point with density of states (4 atoms, 10×10×10 k-mesh, 18×18×18 k-mesh for the density of states): 56 s on 4 vCPUs (Intel Xeon)."]}}